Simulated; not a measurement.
{"material": "monolayer ZrS₂ on VSe₂", "family": "contacts to monolayer semiconductors", "design": {"channel": "ZrS2", "contact": "VSe2", "face": null}, "system": "monolayer ZrS₂ on VSe₂", "channel": "ZrS₂", "contact": "VSe₂", "contact_structure": "1T", "contact_face": "(0001)", "method": "One unstrained sheet on a slab of the contact, relaxed in r²SCAN+rVV10 by our DFT code, with 0.1 eV of Gaussian smearing, from a structure that the learned potential PET-MAD had chosen and relaxed. The free sheet's HSE06 band edges, with spin–orbit shifts from r²SCAN in VASP, are placed by the electrostatic potential at the sheet's innermost atoms. The values are the cells' weighted mean.", "check_against_measurements": {"summary": "Against published spectra of 18 monolayers on clean conductors (such as those of Bruix et al.), hole barriers were 0.20 eV off (root mean square, and 0.64 at worst), and the change from one channel to another 0.13 eV off, while three monolayer transistors' electron barriers (Xing et al. and Liu et al.) were 0.16 to 0.63 eV under the calculated ones. The change from one contact to another is much less sure: in those spectra it was 0.23 eV off, no better than predicting no change (0.20), and in devices, mostly of thicker flakes that were calculated as one sheet, it was 0.34 eV off against 0.42, a gain that rests on one laboratory's series, with only 5 of 14 large calculated changes measured at half their size or more. One more measured contact gave no result, as its relaxation didn't settle. A later comparison, with one spectrum each of MoSSe, WSSe, PtTe₂, phosphorene, arsenene and PbI₂ (such as that of Sakano et al.), was worse: their hole barriers were 0.38 eV off (0.73 for phosphorene), and a change of channel 0.41 eV, against 0.73 for predicting none. Beyond those, only the dichalcogenides of Mo and W, PtSe₂, InSe and GaSe were compared. The other properties, the metallic compounds and most of the other contacts weren't.", "properties": {"electron barrier": {"bar": "missed, with an error of 0.23 eV in a change of contact in spectra, against 0.20 for predicting no change, though it met the bar in devices and, over all the spectra, for a change of channel", "least_change_taken_as_resolved": "0.45 eV"}, "hole barrier": {"bar": "missed, with an error of 0.23 eV in a change of contact in spectra, against 0.20 for predicting no change, though it met the bar in devices and, over all the spectra, for a change of channel", "least_change_taken_as_resolved": "0.45 eV"}}, "failed": {"a barrier's change between two contacts, against spectra": "an error in a change of 0.23 eV, against a bar of 0.40 and 0.20 for predicting no change, though it beat that against devices"}}, "limits": "This is an ideal, clean and static contact to an undoped sheet, unlike a metal that is evaporated straight onto one. The free sheet's edges are moved rigidly, which leaves out the contact's screening of the gap and the mixing of their states. Barriers read from transistors can be far lower. Only pure Fe, Co and Ni have spin, and no charge density wave is looked for, though a contact's free top layer can relax into one. The sheet can shift one thin slab's work function by up to about 0.3 eV.", "definitions": "The electron barrier is the sheet's conduction edge less the Fermi level, and the hole barrier the Fermi level less its valence edge. The spacing is between the two facing planes of atoms. The work of separation parts the two without letting either relax.", "free_sheet": {"structure": "1T", "lattice_A": [3.678, 3.678], "ionisation_energy_eV": 7.059, "electron_affinity_eV": 5.073}, "values": {"electron_barrier_eV": 0.34, "hole_barrier_eV": 1.646, "work_function_of_slab_underside_eV": 5.225, "vacuum_level_change_on_adding_sheet_eV": 0.18, "rigid_work_of_separation_J_per_m2": 0.264, "spacing_between_outer_planes_A": 3.33}, "cells": [{"contact_thickness": "2 layers", "contact_strains": [-0.005, -0.005], "area_A2": 152.31, "weight": 0.721, "values": {"electron_barrier_eV": 0.338, "hole_barrier_eV": 1.648, "work_function_of_slab_underside_eV": 5.208, "vacuum_level_change_on_adding_sheet_eV": 0.195, "rigid_work_of_separation_J_per_m2": 0.267, "spacing_between_outer_planes_A": 3.324}, "largest_force_eV_per_A": 0.034, "structure_from_learned_potential": {"cell_A": [[-3.678, 12.741, 0.0], [-9.195, -9.556, 0.0], [0.0, 0.0, 29.654]], "symbols": ["Zr", "S", "S", "Zr", "S", "S", "Zr", "S", "S", "Zr", "S", "S", "Zr", "S", "S", "Zr", "S", "S", "Zr", "S", "S", "Zr", "S", "S", "Zr", "S", "S", "Zr", "S", "S", "Zr", "S", "S", "Zr", "S", "S", "Zr", "S", "S", "Se", "Se", "Se", "Se", "Se", "Se", "Se", "Se", "Se", "Se", "Se", "Se", "Se", "Se", "Se", "Se", "V", "V", "V", "V", "V", "V", "V", "V", "V", "V", "V", "V", "V", "V", "V", "V", "Se", "Se", "Se", "Se", "Se", "Se", "Se", "Se", "Se", "Se", "Se", "Se", "Se", "Se", "Se", "Se", "Se", "Se", "Se", "Se", "Se", "Se", "Se", "Se", "Se", "Se", "Se", "Se", "Se", "Se", "Se", "Se", "V", "V", "V", "V", "V", "V", "V", "V", "V", "V", "V", "V", "V", "V", "V", "V", "Se", "Se", "Se", "Se", "Se", "Se", "Se", "Se", "Se", "Se", "Se", "Se", "Se", "Se", "Se", "Se"], "positions_A": [[-13.448, -1.315, 21.215], [-13.456, 0.811, 22.653], [-11.598, -0.241, 19.786], [-15.291, 1.873, 21.217], [-15.296, 4.011, 22.633], [-13.449, 2.927, 19.779], [-17.127, 5.06, 21.188], [-17.124, 7.188, 22.618], [-15.284, 6.118, 19.737], [-11.61, 1.876, 21.242], [-11.614, 4.016, 22.651], [-9.778, 2.947, 19.782], [-13.452, 5.062, 21.206], [-13.453, 7.191, 22.632], [-11.611, 6.126, 19.76], [-15.285, 8.244, 21.191], [-15.285, 10.36, 22.638], [-13.433, 9.316, 19.754], [-9.771, 5.064, 21.218], [-9.77, 7.194, 22.644], [-7.938, 6.132, 19.752], [-11.608, 8.246, 21.209], [-11.602, 10.371, 22.645], [-9.767, 9.311, 19.753], [-13.444, 11.43, 21.222], [-13.436, 13.559, 22.654], [-11.606, 12.503, 19.767], [-6.092, 5.062, 21.192], [-6.092, 7.181, 22.636], [-4.243, 6.129, 19.745], [-7.932, 8.246, 21.21], [-7.934, 10.372, 22.644], [-6.087, 9.304, 19.766], [-9.769, 11.43, 21.21], [-9.76, 13.565, 22.633], [-7.932, 12.485, 19.75], [-11.605, 14.62, 21.214], [-11.598, 16.753, 22.637], [-9.776, 15.687, 19.742], [-2.766, 9.566, 16.373], [-5.065, 7.18, 16.423], [-1.853, 6.381, 16.423], [-7.362, 4.763, 16.43], [-4.142, 3.981, 16.45], [-0.911, 3.184, 16.432], [-9.663, 2.373, 16.379], [-6.447, 1.578, 16.429], [-3.207, 0.797, 16.434], [0.014, -0.002, 16.383], [-8.756, -0.8, 16.401], [-5.522, -1.592, 16.432], [-2.29, -2.376, 16.406], [-7.823, -3.985, 16.431], [-4.597, -4.779, 16.432], [-6.89, -7.183, 16.41], [-3.232, 7.687, 14.847], [-5.518, 5.301, 14.882], [-2.306, 4.503, 14.883], [-7.806, 2.907, 14.855], [-4.599, 2.119, 14.887], [-1.381, 1.333, 14.858], [-10.118, 0.515, 14.818], [-6.902, -0.28, 14.862], [-3.689, -1.056, 14.866], [-4.148, 10.888, 14.822], [-9.204, -2.676, 14.858], [-5.981, -3.458, 14.876], [-6.446, 8.497, 14.861], [-8.27, -5.848, 14.866], [-8.723, 6.101, 14.866], [-11.023, 3.715, 14.825], [-10.578, -1.347, 13.286], [-3.683, 5.824, 13.312], [-9.66, -4.525, 13.311], [-5.966, 3.447, 13.315], [-2.765, 2.657, 13.316], [-8.736, -7.691, 13.293], [-8.264, 1.054, 13.289], [-5.058, 0.269, 13.313], [-1.851, -0.52, 13.292], [-11.493, 1.857, 13.268], [-7.355, -2.135, 13.308], [-4.144, -2.918, 13.311], [-4.608, 9.018, 13.287], [-6.431, -5.311, 13.312], [-6.89, 6.63, 13.312], [-9.178, 4.248, 13.293], [-2.759, 9.556, 10.119], [-5.057, 7.167, 10.119], [-1.839, 6.371, 10.119], [-7.356, 4.778, 10.119], [-4.138, 3.982, 10.119], [-0.92, 3.185, 10.119], [-9.655, 2.389, 10.119], [-6.437, 1.593, 10.119], [-3.218, 0.796, 10.119], [0.0, 0.0, 10.119], [-8.736, -0.796, 10.119], [-5.517, -1.593, 10.119], [-2.299, -2.389, 10.119], [-7.816, -3.982, 10.119], [-4.598, -4.778, 10.119], [-6.896, -7.167, 10.119], [-3.218, 7.698, 8.563], [-5.517, 5.309, 8.563], [-2.299, 4.513, 8.563], [-7.816, 2.92, 8.563], [-4.598, 2.124, 8.563], [-1.379, 1.327, 8.563], [-10.115, 0.531, 8.563], [-6.896, -0.265, 8.563], [-3.678, -1.062, 8.563], [-4.138, 10.883, 8.563], [-9.195, -2.654, 8.563], [-5.977, -3.451, 8.563], [-6.437, 8.494, 8.563], [-8.276, -5.84, 8.563], [-8.736, 6.105, 8.563], [-11.034, 3.716, 8.563], [-10.575, -1.327, 7.0], [-3.678, 5.84, 7.0], [-9.655, -4.513, 7.0], [-5.977, 3.451, 7.0], [-2.759, 2.654, 7.0], [-8.736, -7.698, 7.0], [-8.276, 1.062, 7.0], [-5.057, 0.265, 7.0], [-1.839, -0.531, 7.0], [-11.494, 1.858, 7.0], [-7.356, -2.124, 7.0], [-4.138, -2.92, 7.0], [-4.598, 9.025, 7.0], [-6.437, -5.309, 7.0], [-6.896, 6.636, 7.0], [-9.195, 4.247, 7.0]]}, "structure_after_dft": {"cell_A": [[-3.678, 12.741, 0.0], [-9.195, -9.556, 0.0], [0.0, 0.0, 29.654]], "symbols": ["Zr", "S", "S", "Zr", "S", "S", "Zr", "S", "S", "Zr", "S", "S", "Zr", "S", "S", "Zr", "S", "S", "Zr", "S", "S", "Zr", "S", "S", "Zr", "S", "S", "Zr", "S", "S", "Zr", "S", "S", "Zr", "S", "S", "Zr", "S", "S", "Se", "Se", "Se", "Se", "Se", "Se", "Se", "Se", "Se", "Se", "Se", "Se", "Se", "Se", "Se", "Se", "V", "V", "V", "V", "V", "V", "V", "V", "V", "V", "V", "V", "V", "V", "V", "V", "Se", "Se", "Se", "Se", "Se", "Se", "Se", "Se", "Se", "Se", "Se", "Se", "Se", "Se", "Se", "Se", "Se", "Se", "Se", "Se", "Se", "Se", "Se", "Se", "Se", "Se", "Se", "Se", "Se", "Se", "Se", "Se", "V", "V", "V", "V", "V", "V", "V", "V", "V", "V", "V", "V", "V", "V", "V", "V", "Se", "Se", "Se", "Se", "Se", "Se", "Se", "Se", "Se", "Se", "Se", "Se", "Se", "Se", "Se", "Se"], "positions_A": [[-13.443, -1.308, 21.177], [-13.45, 0.812, 22.62], [-11.599, -0.244, 19.746], [-15.289, 1.879, 21.178], [-15.295, 4.006, 22.607], [-13.451, 2.932, 19.741], [-17.127, 5.066, 21.154], [-17.123, 7.187, 22.596], [-15.286, 6.122, 19.712], [-11.607, 1.88, 21.189], [-11.612, 4.009, 22.618], [-9.775, 2.948, 19.744], [-13.449, 5.063, 21.171], [-13.452, 7.187, 22.608], [-11.614, 6.128, 19.732], [-15.283, 8.246, 21.156], [-15.282, 10.362, 22.611], [-13.435, 9.317, 19.727], [-9.766, 5.067, 21.178], [-9.769, 7.19, 22.617], [-7.936, 6.131, 19.726], [-11.606, 8.248, 21.173], [-11.603, 10.372, 22.617], [-9.766, 9.312, 19.73], [-13.444, 11.433, 21.181], [-13.44, 13.561, 22.62], [-11.602, 12.505, 19.737], [-6.086, 5.068, 21.158], [-6.087, 7.18, 22.611], [-4.244, 6.127, 19.717], [-7.928, 8.251, 21.176], [-7.931, 10.372, 22.617], [-6.088, 9.302, 19.736], [-9.77, 11.436, 21.174], [-9.762, 13.566, 22.608], [-7.93, 12.488, 19.724], [-11.606, 14.625, 21.175], [-11.6, 16.752, 22.61], [-9.772, 15.688, 19.715], [-2.771, 9.559, 16.317], [-5.08, 7.172, 16.411], [-1.853, 6.364, 16.411], [-7.346, 4.769, 16.425], [-4.14, 3.978, 16.462], [-0.909, 3.198, 16.427], [-9.643, 2.378, 16.334], [-6.428, 1.574, 16.423], [-3.211, 0.81, 16.43], [0.013, 0.016, 16.341], [-8.73, -0.828, 16.388], [-5.522, -1.595, 16.439], [-2.324, -2.37, 16.395], [-7.812, -3.99, 16.442], [-4.6, -4.769, 16.443], [-6.87, -7.151, 16.403], [-3.274, 7.616, 14.842], [-5.5, 5.262, 14.864], [-2.344, 4.488, 14.866], [-7.721, 2.918, 14.846], [-4.578, 2.146, 14.866], [-1.415, 1.408, 14.847], [-10.044, 0.456, 14.81], [-6.835, -0.291, 14.838], [-3.742, -1.007, 14.848], [-4.242, 10.903, 14.813], [-9.186, -2.743, 14.841], [-5.982, -3.455, 14.843], [-6.504, 8.486, 14.837], [-8.274, -5.796, 14.841], [-8.672, 6.144, 14.845], [-10.984, 3.812, 14.814], [-10.582, -1.368, 13.294], [-3.69, 5.811, 13.273], [-9.672, -4.53, 13.281], [-5.949, 3.449, 13.27], [-2.772, 2.67, 13.27], [-8.74, -7.672, 13.287], [-8.242, 1.056, 13.284], [-5.055, 0.286, 13.271], [-1.87, -0.496, 13.283], [-11.491, 1.862, 13.332], [-7.356, -2.136, 13.295], [-4.152, -2.906, 13.295], [-4.62, 9.013, 13.295], [-6.426, -5.306, 13.298], [-6.879, 6.63, 13.285], [-9.153, 4.26, 13.29], [-2.759, 9.556, 10.157], [-5.057, 7.167, 10.157], [-1.839, 6.371, 10.157], [-7.356, 4.778, 10.157], [-4.138, 3.982, 10.157], [-0.92, 3.185, 10.157], [-9.655, 2.389, 10.157], [-6.437, 1.593, 10.157], [-3.218, 0.796, 10.157], [0.0, 0.0, 10.157], [-8.736, -0.796, 10.157], [-5.517, -1.593, 10.157], [-2.299, -2.389, 10.157], [-7.816, -3.982, 10.157], [-4.598, -4.778, 10.157], [-6.896, -7.167, 10.157], [-3.218, 7.698, 8.606], [-5.517, 5.309, 8.606], [-2.299, 4.513, 8.606], [-7.816, 2.92, 8.606], [-4.598, 2.124, 8.606], [-1.379, 1.327, 8.606], [-10.115, 0.531, 8.606], [-6.896, -0.265, 8.606], [-3.678, -1.062, 8.606], [-4.138, 10.883, 8.606], [-9.195, -2.654, 8.606], [-5.977, -3.451, 8.606], [-6.437, 8.494, 8.606], [-8.276, -5.84, 8.606], [-8.736, 6.105, 8.606], [-11.034, 3.716, 8.606], [-10.575, -1.327, 7.039], [-3.678, 5.84, 7.039], [-9.655, -4.513, 7.039], [-5.977, 3.451, 7.039], [-2.759, 2.654, 7.039], [-8.736, -7.698, 7.039], [-8.276, 1.062, 7.039], [-5.057, 0.265, 7.039], [-1.839, -0.531, 7.039], [-11.494, 1.858, 7.039], [-7.356, -2.124, 7.039], [-4.138, -2.92, 7.039], [-4.598, 9.025, 7.039], [-6.437, -5.309, 7.039], [-6.896, 6.636, 7.039], [-9.195, 4.247, 7.039]]}}, {"contact_thickness": "2 layers", "contact_strains": [0.0129, 0.0129], "area_A2": 187.46, "weight": 0.279, "values": {"electron_barrier_eV": 0.345, "hole_barrier_eV": 1.641, "work_function_of_slab_underside_eV": 5.268, "vacuum_level_change_on_adding_sheet_eV": 0.141, "rigid_work_of_separation_J_per_m2": 0.258, "spacing_between_outer_planes_A": 3.346}, "largest_force_eV_per_A": 0.006, "structure_from_learned_potential": {"cell_A": [[14.712, 0.0, 0.0], [-7.356, 12.741, 0.0], [0.0, 0.0, 29.507]], "symbols": ["Zr", "S", "S", "Zr", "S", "S", "Zr", "S", "S", "Zr", "S", "S", "Zr", "S", "S", "Zr", "S", "S", "Zr", "S", "S", "Zr", "S", "S", "Zr", "S", "S", "Zr", "S", "S", "Zr", "S", "S", "Zr", "S", "S", "Zr", "S", "S", "Zr", "S", "S", "Zr", "S", "S", "Zr", "S", "S", "Se", "Se", "Se", "Se", "Se", "Se", "Se", "Se", "Se", "Se", "Se", "Se", "Se", "Se", "Se", "Se", "Se", "Se", "Se", "V", "V", "V", "V", "V", "V", "V", "V", "V", "V", "V", "V", "V", "V", "V", "V", "V", "V", "V", "Se", "Se", "Se", "Se", "Se", "Se", "Se", "Se", "Se", "Se", "Se", "Se", "Se", "Se", "Se", "Se", "Se", "Se", "Se", "Se", "Se", "Se", "Se", "Se", "Se", "Se", "Se", "Se", "Se", "Se", "Se", "Se", "Se", "Se", "Se", "Se", "Se", "Se", "V", "V", "V", "V", "V", "V", "V", "V", "V", "V", "V", "V", "V", "V", "V", "V", "V", "V", "V", "Se", "Se", "Se", "Se", "Se", "Se", "Se", "Se", "Se", "Se", "Se", "Se", "Se", "Se", "Se", "Se", "Se", "Se", "Se"], "positions_A": [[7.267, 4.951, 21.073], [7.267, 7.077, 22.506], [9.117, 6.019, 19.63], [5.426, 8.135, 21.076], [5.428, 10.266, 22.504], [7.264, 9.197, 19.638], [3.592, 11.321, 21.074], [3.591, 13.451, 22.504], [5.43, 12.387, 19.615], [1.749, 14.51, 21.076], [1.749, 16.636, 22.506], [3.587, 15.574, 19.619], [10.946, 4.951, 21.077], [10.949, 7.081, 22.507], [12.782, 6.012, 19.622], [9.108, 8.137, 21.081], [9.105, 10.268, 22.506], [10.945, 9.208, 19.625], [7.266, 11.325, 21.073], [7.267, 13.449, 22.505], [9.109, 12.39, 19.62], [5.426, 14.506, 21.073], [5.428, 16.633, 22.506], [7.273, 15.566, 19.636], [14.622, 4.952, 21.078], [14.622, 7.081, 22.506], [16.457, 6.022, 19.63], [12.785, 8.137, 21.074], [12.785, 10.262, 22.506], [14.63, 9.2, 19.621], [10.944, 11.322, 21.076], [10.947, 13.451, 22.507], [12.784, 12.378, 19.627], [9.109, 14.506, 21.077], [9.109, 16.637, 22.505], [10.951, 15.576, 19.623], [18.302, 4.952, 21.074], [18.302, 7.079, 22.506], [20.144, 6.013, 19.62], [16.463, 8.139, 21.076], [16.466, 10.265, 22.506], [18.305, 9.2, 19.619], [14.622, 11.32, 21.079], [14.622, 13.451, 22.505], [16.465, 12.39, 19.639], [12.784, 14.507, 21.074], [12.785, 16.636, 22.504], [14.62, 15.572, 19.622], [-4.255, 11.4, 16.294], [-3.871, 8.041, 16.286], [-1.165, 10.066, 16.29], [1.548, 12.07, 16.269], [-0.766, 6.711, 16.289], [1.935, 8.718, 16.295], [4.649, 10.73, 16.294], [-0.388, 3.362, 16.274], [2.33, 5.36, 16.28], [5.035, 7.384, 16.29], [7.75, 9.392, 16.271], [0.001, 0.004, 16.295], [2.706, 2.01, 16.287], [5.422, 4.025, 16.295], [8.124, 6.038, 16.282], [5.812, 0.68, 16.285], [8.525, 2.683, 16.288], [11.229, 4.698, 16.295], [11.617, 1.34, 16.294], [-3.102, 9.835, 14.753], [-2.706, 6.48, 14.753], [-0.0, 8.502, 14.754], [2.714, 10.503, 14.751], [0.389, 5.148, 14.746], [3.096, 7.157, 14.755], [5.807, 9.168, 14.75], [0.772, 1.791, 14.749], [3.488, 3.796, 14.749], [6.187, 5.814, 14.751], [8.907, 7.823, 14.745], [-6.192, 11.186, 14.751], [3.872, 0.448, 14.756], [6.585, 2.466, 14.751], [9.293, 4.475, 14.755], [-0.394, 11.85, 14.746], [9.681, 1.12, 14.748], [12.382, 3.132, 14.753], [5.42, 12.519, 14.756], [-2.324, 11.625, 13.218], [-1.934, 8.272, 13.22], [0.775, 10.282, 13.217], [3.488, 12.294, 13.218], [1.164, 6.933, 13.218], [3.872, 8.942, 13.218], [6.583, 10.956, 13.219], [1.55, 3.576, 13.215], [4.259, 5.59, 13.218], [6.968, 7.601, 13.216], [-5.03, 9.613, 13.216], [1.938, 0.224, 13.218], [4.648, 2.235, 13.218], [7.358, 4.249, 13.219], [10.068, 6.258, 13.217], [7.745, 0.897, 13.215], [10.455, 2.908, 13.218], [-1.549, 4.92, 13.216], [13.55, 1.565, 13.219], [-4.259, 11.4, 10.074], [-3.872, 8.047, 10.074], [-1.162, 10.059, 10.074], [1.549, 12.071, 10.074], [-0.774, 6.706, 10.074], [1.936, 8.718, 10.074], [4.646, 10.73, 10.074], [-0.387, 3.353, 10.074], [2.323, 5.365, 10.074], [5.033, 7.377, 10.074], [7.743, 9.388, 10.074], [0.0, 0.0, 10.074], [2.71, 2.012, 10.074], [5.42, 4.024, 10.074], [8.131, 6.035, 10.074], [5.808, 0.671, 10.074], [8.518, 2.682, 10.074], [11.228, 4.694, 10.074], [11.615, 1.341, 10.074], [-3.097, 9.836, 8.542], [-2.71, 6.482, 8.542], [0.0, 8.494, 8.542], [2.71, 10.506, 8.542], [0.387, 5.141, 8.542], [3.097, 7.153, 8.542], [5.808, 9.165, 8.542], [0.774, 1.788, 8.542], [3.484, 3.8, 8.542], [6.195, 5.812, 8.542], [8.905, 7.824, 8.542], [-6.195, 11.177, 8.542], [3.872, 0.447, 8.542], [6.582, 2.459, 8.542], [9.292, 4.471, 8.542], [-0.387, 11.847, 8.542], [9.679, 1.118, 8.542], [12.39, 3.13, 8.542], [5.42, 12.518, 8.542], [-2.323, 11.624, 7.0], [-1.936, 8.271, 7.0], [0.774, 10.282, 7.0], [3.484, 12.294, 7.0], [1.162, 6.93, 7.0], [3.872, 8.941, 7.0], [6.582, 10.953, 7.0], [1.549, 3.576, 7.0], [4.259, 5.588, 7.0], [6.969, 7.6, 7.0], [-5.033, 9.612, 7.0], [1.936, 0.224, 7.0], [4.646, 2.235, 7.0], [7.356, 4.247, 7.0], [10.066, 6.259, 7.0], [7.743, 0.894, 7.0], [10.454, 2.906, 7.0], [-1.549, 4.918, 7.0], [13.551, 1.565, 7.0]]}, "structure_after_dft": {"cell_A": [[14.712, 0.0, 0.0], [-7.356, 12.741, 0.0], [0.0, 0.0, 29.507]], "symbols": ["Zr", "S", "S", "Zr", "S", "S", "Zr", "S", "S", "Zr", "S", "S", "Zr", "S", "S", "Zr", "S", "S", "Zr", "S", "S", "Zr", "S", "S", "Zr", "S", "S", "Zr", "S", "S", "Zr", "S", "S", "Zr", "S", "S", "Zr", "S", "S", "Zr", "S", "S", "Zr", "S", "S", "Zr", "S", "S", "Se", "Se", "Se", "Se", "Se", "Se", "Se", "Se", "Se", "Se", "Se", "Se", "Se", "Se", "Se", "Se", "Se", "Se", "Se", "V", "V", "V", "V", "V", "V", "V", "V", "V", "V", "V", "V", "V", "V", "V", "V", "V", "V", "V", "Se", "Se", "Se", "Se", "Se", "Se", "Se", "Se", "Se", "Se", "Se", "Se", "Se", "Se", "Se", "Se", "Se", "Se", "Se", "Se", "Se", "Se", "Se", "Se", "Se", "Se", "Se", "Se", "Se", "Se", "Se", "Se", "Se", "Se", "Se", "Se", "Se", "Se", "V", "V", "V", "V", "V", "V", "V", "V", "V", "V", "V", "V", "V", "V", "V", "V", "V", "V", "V", "Se", "Se", "Se", "Se", "Se", "Se", "Se", "Se", "Se", "Se", "Se", "Se", "Se", "Se", "Se", "Se", "Se", "Se", "Se"], "positions_A": [[7.268, 4.953, 21.053], [7.268, 7.073, 22.498], [9.116, 6.017, 19.619], [5.429, 8.139, 21.062], [5.428, 10.266, 22.498], [7.265, 9.197, 19.626], [3.592, 11.324, 21.056], [3.595, 13.448, 22.498], [5.43, 12.387, 19.606], [1.752, 14.511, 21.062], [1.749, 16.633, 22.5], [3.587, 15.572, 19.612], [10.947, 4.953, 21.064], [10.952, 7.08, 22.498], [12.783, 6.011, 19.612], [9.109, 8.138, 21.061], [9.107, 10.265, 22.498], [10.944, 9.207, 19.614], [7.269, 11.326, 21.053], [7.267, 13.444, 22.498], [9.108, 12.389, 19.612], [5.429, 14.509, 21.054], [5.429, 16.631, 22.499], [7.273, 15.567, 19.624], [14.625, 4.955, 21.06], [14.62, 7.079, 22.497], [16.458, 6.02, 19.621], [12.786, 8.139, 21.047], [12.788, 10.258, 22.497], [14.63, 9.199, 19.61], [10.947, 11.324, 21.063], [10.948, 13.449, 22.5], [12.784, 12.378, 19.617], [9.108, 14.508, 21.062], [9.11, 16.634, 22.498], [10.951, 15.575, 19.614], [18.305, 4.953, 21.056], [18.304, 7.076, 22.5], [20.143, 6.012, 19.611], [16.464, 8.14, 21.062], [16.465, 10.261, 22.498], [18.306, 9.199, 19.611], [14.624, 11.323, 21.058], [14.622, 13.449, 22.498], [16.466, 12.391, 19.628], [12.786, 14.511, 21.056], [12.787, 16.634, 22.498], [14.62, 15.571, 19.613], [-4.255, 11.4, 16.277], [-3.871, 8.039, 16.269], [-1.168, 10.065, 16.273], [1.547, 12.068, 16.251], [-0.765, 6.713, 16.272], [1.934, 8.719, 16.277], [4.65, 10.731, 16.276], [-0.39, 3.362, 16.255], [2.33, 5.36, 16.261], [5.033, 7.384, 16.273], [7.752, 9.394, 16.253], [-0.001, 0.006, 16.277], [2.706, 2.009, 16.269], [5.422, 4.024, 16.279], [8.122, 6.039, 16.264], [5.813, 0.681, 16.267], [8.526, 2.685, 16.27], [11.229, 4.698, 16.278], [11.616, 1.338, 16.276], [-3.102, 9.833, 14.73], [-2.701, 6.479, 14.73], [0.001, 8.505, 14.729], [2.716, 10.501, 14.728], [0.392, 5.149, 14.723], [3.097, 7.156, 14.73], [5.81, 9.168, 14.726], [0.772, 1.792, 14.725], [3.49, 3.793, 14.727], [6.186, 5.815, 14.728], [8.908, 7.821, 14.722], [-6.189, 11.189, 14.728], [3.874, 0.447, 14.731], [6.59, 2.467, 14.728], [9.295, 4.477, 14.73], [-0.394, 11.85, 14.724], [9.683, 1.119, 14.725], [12.382, 3.131, 14.729], [5.422, 12.518, 14.729], [-2.326, 11.624, 13.196], [-1.934, 8.272, 13.198], [0.775, 10.285, 13.196], [3.488, 12.294, 13.196], [1.164, 6.937, 13.196], [3.874, 8.942, 13.195], [6.585, 10.958, 13.197], [1.551, 3.578, 13.194], [4.258, 5.589, 13.196], [6.968, 7.602, 13.194], [-5.032, 9.615, 13.195], [1.939, 0.228, 13.195], [4.65, 2.235, 13.196], [7.358, 4.252, 13.197], [10.071, 6.259, 13.195], [7.745, 0.898, 13.194], [10.454, 2.91, 13.196], [-1.548, 4.919, 13.195], [13.548, 1.567, 13.197], [-4.259, 11.4, 10.106], [-3.872, 8.047, 10.106], [-1.162, 10.059, 10.106], [1.549, 12.071, 10.106], [-0.774, 6.706, 10.106], [1.936, 8.718, 10.106], [4.646, 10.73, 10.106], [-0.387, 3.353, 10.106], [2.323, 5.365, 10.106], [5.033, 7.377, 10.106], [7.743, 9.388, 10.106], [0.0, 0.0, 10.106], [2.71, 2.012, 10.106], [5.42, 4.024, 10.106], [8.131, 6.035, 10.106], [5.808, 0.671, 10.106], [8.518, 2.682, 10.106], [11.228, 4.694, 10.106], [11.615, 1.341, 10.106], [-3.097, 9.836, 8.576], [-2.71, 6.482, 8.576], [0.0, 8.494, 8.576], [2.71, 10.506, 8.576], [0.387, 5.141, 8.576], [3.097, 7.153, 8.576], [5.808, 9.165, 8.576], [0.774, 1.788, 8.576], [3.484, 3.8, 8.576], [6.195, 5.812, 8.576], [8.905, 7.824, 8.576], [-6.195, 11.177, 8.576], [3.872, 0.447, 8.576], [6.582, 2.459, 8.576], [9.292, 4.471, 8.576], [-0.387, 11.847, 8.576], [9.679, 1.118, 8.576], [12.39, 3.13, 8.576], [5.42, 12.518, 8.576], [-2.323, 11.624, 7.031], [-1.936, 8.271, 7.031], [0.774, 10.282, 7.031], [3.484, 12.294, 7.031], [1.162, 6.93, 7.031], [3.872, 8.941, 7.031], [6.582, 10.953, 7.031], [1.549, 3.576, 7.031], [4.259, 5.588, 7.031], [6.969, 7.6, 7.031], [-5.033, 9.612, 7.031], [1.936, 0.224, 7.031], [4.646, 2.235, 7.031], [7.356, 4.247, 7.031], [10.066, 6.259, 7.031], [7.743, 0.894, 7.031], [10.454, 2.906, 7.031], [-1.549, 4.918, 7.031], [13.551, 1.565, 7.031]]}}], "notes_on_the_results": {"notes": ["in the first cell, the contact's top layer has distorted, by up to 0.11 Å, as in a charge density wave that fits this cell or by the sheet's pull, while the slab's bottom was held flat, so the barriers and the step in the vacuum level include any change that this makes in the contact"]}, "run_times": ["starting structure from the learned potential PET-MAD, 2 runs (135 to 162 atoms): 39 to 48 s each on 16 vCPUs (AMD EPYC).", "r²SCAN+rVV10 relaxation in our DFT code, 2 runs (135 to 162 atoms): 964 to 1,268 s each on 60 vCPUs (AMD EPYC).", "r²SCAN+rVV10 single point in our DFT code, 2 runs (135 to 162 atoms): 207 to 533 s each on 60 vCPUs (AMD EPYC, Intel Xeon).", "r²SCAN+rVV10 single points on the whole and its two parts in our DFT code, 2 runs (135 to 162 atoms): 374 to 549 s each on 60 vCPUs (Intel Xeon)."]}